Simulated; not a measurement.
{"formula": "MgAu2In", "space_group": "Pmmn", "property": "Bader charges", "method": {"name": "r²SCAN, with Bader's analysis of the density", "program": "our DFT code", "known_error": "In our tests on over 100 crystals, our DFT code's and VASP's mean charges of an element differed by 0.01 e in the median, and by about 0.3 e at most, in perchlorates, where our DFT code's match a calculation with all the electrons."}, "notes": ["A Bader charge is not an oxidation state: in a salt it's usually smaller, and in an alloy it also counts how the atoms share the space.", "Our own script averages the atoms' charges, and gives any maximum of the density on a bond between two like atoms of a non-metal or metalloid to those atoms.", "Electrons between the atoms, as in an electride, count as an atom's unless the density has a maximum there.", "The values leave out spin–orbit coupling."], "caution": "The crystal's structure or ground state is in some doubt; see the notes after the results.", "values": {"mean_charges_e": {"Mg": 1.64, "Au": -1.08, "In": 0.53}, "mean_basin_volumes_Å3": {"Mg": 5.9, "Au": 25.2, "In": 18.1}}, "structure": {"origin_choice": 2, "cell": {"a": 4.753, "b": 6.281, "c": 4.985}, "sites": [["Mg", "2a", 0.25, 0.25, 0.2157], ["Au", "4e", 0.25, -0.0004, 0.6982], ["In", "2b", 0.25, 0.75, 0.1997]], "relaxed_in": "r²SCAN", "starting_structure": "a calculated one from the Alexandria database"}, "ground_state": {"method": "r²SCAN", "program": "our DFT code", "energy_above_hull_meV_per_atom": 39, "magnetic_order": "none"}, "notes_on_the_results": {"notes": ["The remaining notes are on the crystal's structure and ground state.", "Another structure of this formula, one built by analogy with a form of MgAu₂Ga, in space group P6_3/mmc, lies 9 meV per atom below the crystal."]}, "run_times": {"this_property": ["Our DFT code, r²SCAN single point with Bader charges (8 atoms, 576 k-points): 45 s on 4 vCPUs (Intel Xeon)."]}}